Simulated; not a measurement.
{"formula": "Rb6BiSb", "space_group": "P-6m2", "property": "refractive index and optical absorption", "method": {"name": "r²SCAN+rVV10 by independent particles, moved to HSE06's gap, without excitons, local fields, phonons or spin–orbit coupling", "program": "dft", "known_error": "In our test on PbTe, whose gap spin–orbit coupling nearly closes, this method falsely made it a solar cell of 28% efficiency."}, "notes": ["If p, d or f levels of Bi and Sb form a band edge, spin–orbit coupling mixes them, which can shrink the spread between polarisations.", "The remaining notes are on the crystal's structure and ground state.", "The ground state's two gaps alone don't show whether spin–orbit coupling has inverted the bands.", "Without spin–orbit coupling, the gap in r²SCAN+rVV10 of a compound of Pb, Bi or Po can be far wider than the real one, as it is in PbTe and Bi₂Te₃.", "With spin–orbit coupling a gap in r²SCAN+rVV10 is usually too narrow, unless the bands are inverted, so it needn't be nearer the real one than the gap without."], "caution": "Some of these results are doubtful; see the notes after them.", "structure": {"cell": {"a": 6.356, "c": 11.217}, "sites": [["Rb", "1a", 0, 0, 0], ["Rb", "1b", 0, 0, 0.5], ["Rb", "2h", "1/3", "2/3", 0.3355], ["Rb", "2i", "2/3", "1/3", 0.1686], ["Bi", "1c", "1/3", "2/3", 0], ["Sb", "1f", "2/3", "1/3", 0.5]], "relaxed_in": "r²SCAN+rVV10", "starting_structure": "a calculated one from the Open Quantum Materials Database"}, "values": {"refractive_index_at_long_wavelengths": 2.7, "electronic_permittivity": 7.27, "refractive_index_at_589_nm": 2.34, "refractive_index_at_589_nm_by_polarisation": {"across c": 2.22, "along c": 2.57}, "birefringence_at_long_wavelengths": 0.211, "birefringence_at_589_nm": 0.347, "abbe_number": null, "onset_of_direct_absorption_at_1_per_μm_eV": 0.66, "onset_above_band_gap_eV": 0.21, "onset_of_direct_absorption_at_10_per_μm_eV": 1.69, "direct_absorption_at_589_nm_per_μm": 26, "efficiency_of_an_ideal_solar_cell_0.5_μm_thick_by_direct_absorption_percent": 10.6}, "ground_state": {"method": "r²SCAN+rVV10", "program": "dft", "energy_above_hull_meV_per_atom": 4, "magnetic_order": "none"}, "notes_on_the_results": {"notes": ["Spin–orbit coupling takes much of HSE06's gap, so this spectrum, which lacks it, may be far from the real one.", "Every transition is moved up by 0.16 eV, which makes the least direct gap 0.58 eV, as in HSE06. The band gap in HSE06 is 0.45 eV, and without phonons nothing is absorbed between the two.", "The transition across r²SCAN+rVV10's least direct gap, at Γ, is allowed: its Kane energy 2|p|²/m is 1.46 eV, as a mean over polarisations (0.20 across c and 4.0 along c). That is summed over the 3 transitions within about 0.03 eV of the lowest.", "Some polarisation reaches 1 per μm at 0.59 eV, and at 0.80 eV all of them do, a spread of 0.20 eV. By axis, it is first reached at 0.80 eV across c and 0.59 eV along c.", "Up to 8 eV, the mean ε₂, smoothed by 0.1 eV, has peaks of 7.2 at 1.9 eV, 9.6 at 2.8 eV, 7.2 at 3.5 eV and 2.6 at 6.4 eV.", "Light of 589 nm lies above the direct gap, so the index there is the real part of a complex one, which we haven't tested and which can change fast with the wavelength. The mean index doesn't rise from 656 nm to 486, where it is 3.19 and 2.87, so it has no Abbe number.", "Sunlight (AM1.5G) offers 66.8 mA/cm² above the band gap of 0.45 eV, of which a film 500 nm thick on a mirror, with no reflection at its front, absorbs 60.0 by direct transitions. With only the radiative loss of a perfect absorber with that gap, a film's efficiency would be 10.6%.", "Spin–orbit coupling, which is left out, narrows the least direct gap by 0.38 eV, and may move the onsets by as much. A solar cell's efficiency could be far from this one.", "Spin–orbit coupling may invert these bands, which would make this spectrum's edge false.", "The onsets share the error of HSE06's gap. In our tests on 27 semiconductors to which it gave under 1 eV, HSE06 missed the measured gap by 0.2 eV on average."]}, "run_times": {"this_property": ["HSE06 single point with band energies, 2 runs (8 atoms, 75 k-points): 54 s (bands at 3 k-points) and 57 s (bands at 5 k-points) on 16 vCPUs (Intel Xeon).", "r²SCAN+rVV10 single point with independent-particle optics (8 atoms, 144 k-points, 106 bands, k·p interpolation between the k-points): 1.9 min on 4 vCPUs (Intel Xeon).", "r²SCAN+rVV10 single point with independent-particle optics (8 atoms, 144 k-points, 1 k-point for the optics, 13 empty bands): 59 s on 4 vCPUs (Intel Xeon).", "Together these used 41 vCPU-minutes."]}}